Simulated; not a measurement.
{"material": "β-Al₀.₇₅Ga₁.₂₅O₃/β-Al₀.₅In₀.₂₅Ga₁.₂₅O₃ on β-Al₀.₅In₀.₂₅Ga₁.₂₅O₃(−201)", "family": "junctions of β-Ga₂O₃'s alloys", "design": {"substrate": "beta-Al0.5In0.25Ga1.25O3", "face": "-201", "first": "beta-Al0.75Ga1.25O3", "second": "beta-Al0.5In0.25Ga1.25O3"}, "junction": "β-Al₀.₇₅Ga₁.₂₅O₃/β-Al₀.₅In₀.₂₅Ga₁.₂₅O₃ on β-Al₀.₅In₀.₂₅Ga₁.₂₅O₃(−201)", "structure": "β-gallia", "substrate": "β-Al₀.₅In₀.₂₅Ga₁.₂₅O₃", "face": "(−201)", "method": {"program": "dft", "version": "0.2.0 for most permittivities and relaxations of superlattices", "settings": "PAW at 520 eV. Each layer is relaxed in r²SCAN as a strained bulk crystal. Its band edges are those of a dielectric-dependent hybrid, which is PBE0 with its share of exact exchange set once to the inverse of the layer's electronic permittivity in r²SCAN. r²SCAN adds the shifts from a finer k-mesh and from spin–orbit coupling. The potentials at the atoms of an r²SCAN superlattice line up the two layers, whose middles are held while the interfaces relax, and the barriers are the mean of its two interfaces'."}, "check_against_measurements": {"summary": "The barrier for electrons was compared with 10 measured junctions of β-(Al,Ga)₂O₃ on β-Ga₂O₃ (Bhuiyan et al., 2020, 2021 and 2023; Wakabayashi et al., 2018), each a valence offset from photoemission plus measured gaps, with up to 52% Al, which was rounded to eighths. Its mean error was 0.07 eV in a value and 0.12 eV in a change between two junctions, but nine of the ten come from one laboratory and are uncertain by 0.15 to 0.2 eV, and four are on (100), which isn't offered here since its calculated value depends by up to 0.2 eV on where the alloy's cell is cut. The barrier for holes, on which the type of alignment rests, failed its check, and the face's effect, alloys with In or more Al, other substrates and the gaps are unchecked.", "properties": {"barrier for electrons": {"bar": "met", "least_change_taken_as_resolved": "0.2 eV"}}, "failed": {"barrier for holes": "an error in a change of 0.133 eV, against a bar of 0.06 and 0.125 for predicting no change"}}, "warnings": "An alloy is one small ordered cell, the interfaces are undoped, and the atoms don't vibrate. Whether a layer could be grown, or would relax its strain, separate or take another structure, is untested.", "definitions": "The barrier for electrons is the second layer's conduction edge less the first's, and that for holes is the first's valence edge less the second's. Of the four methods, the last is the result, and the only one that the check against measurements speaks of. The substrate only sets the lattice in the plane. Strain is positive under tension, against a lattice that in an alloy is interpolated linearly between calculated ones.", "barriers_from_the_first_layer_into_the_second_eV": {"r²SCAN": {"electrons": -0.2, "holes": -0.168}, "HSE06": {"electrons": -0.205, "holes": -0.184}, "dielectric-dependent hybrid": {"electrons": -0.243, "holes": -0.248}, "that hybrid with spin–orbit coupling": {"electrons": -0.243, "holes": -0.248}}, "calculated_alignment": "straddling (type I)", "layers": [{"material": "β-Al₀.₇₅Ga₁.₂₅O₃", "is_an_ordered_model_of_an_alloy": true, "strains_along_the_cell_vectors_in_the_plane_percent": [2.25, 2.11], "principal_strains_in_the_plane_percent": [2.11, 2.25], "strain_along_the_growth_percent": -1.58, "mean_bonds_A": {"Al–O": 1.959, "Ga–O": 2.01, "Ga–O in tetrahedra": 1.855}, "electronic_permittivity_r2scan": 3.49, "share_of_exact_exchange": 0.287, "orbitals_of_the_edges_r2scan": {"valence": {"O 2p": 0.984, "Ga 3d": 0.01}, "conduction": {"O 2s": 0.304, "O 2p": 0.051, "Al 3s": 0.14, "Ga 4s": 0.497, "Ga 4p": 0.005}}, "gap_eV": {"r²SCAN": 3.382, "HSE06": 4.505, "dielectric-dependent hybrid": 5.618, "that hybrid with spin–orbit coupling": 5.618}, "structure_before_relaxing_A": {"symbols": ["O", "O", "O", "O", "O", "O", "O", "O", "O", "O", "O", "O", "Al", "Al", "Al", "Ga", "Ga", "Ga", "Ga", "Ga"], "cell": [[14.857613, 0.0, 0.0], [0.0, 3.054, 0.0], [3.341792, 0.0, 4.573426]], "positions": [[3.295536, 0.0, 0.992433], [10.724342, 1.527, 0.992433], [13.141301, 0.0, 1.006154], [5.712495, 1.527, 1.006154], [8.254951, 0.0, 1.211958], [15.683757, 1.527, 1.211958], [9.944454, 0.0, 3.361468], [2.515648, 1.527, 3.361468], [5.058104, 0.0, 3.567272], [12.48691, 1.527, 3.567272], [14.903869, 0.0, 3.580993], [7.475063, 1.527, 3.580993], [5.071639, 0.0, 0.027441], [12.500446, 1.527, 0.027441], [13.127766, 0.0, 4.545986], [5.698959, 1.527, 4.545986], [14.807018, 0.0, 1.760769], [7.378211, 1.527, 1.760769], [3.392387, 0.0, 2.812657], [10.821194, 1.527, 2.812657]]}, "structure_after_relaxing_A": {"symbols": ["O", "O", "O", "O", "O", "O", "O", "O", "O", "O", "O", "O", "Al", "Al", "Al", "Ga", "Ga", "Ga", "Ga", "Ga"], "cell": [[14.857613, 0.0, 0.0], [0.0, 3.054, 0.0], [3.464596, 0.0, 4.559967]], "positions": [[3.398204, 0.0, 0.986824], [10.77708, 1.527, 0.975101], [13.136265, 0.0, 0.943026], [5.779131, 1.527, 0.938151], [8.353238, 0.0, 1.161154], [15.697757, 1.527, 1.196844], [10.01684, -0.0, 3.391667], [2.527813, 1.527, 3.394266], [5.126746, -0.0, 3.564794], [12.592934, 1.527, 3.612727], [14.95143, -0.0, 3.59807], [7.610368, 1.527, 3.572968], [5.092832, 0.0, 0.017265], [12.453816, 1.527, 0.018605], [13.27162, -0.0, 4.548311], [5.840522, 1.527, 4.541145], [14.802756, -0.0, 1.729659], [7.457612, 1.527, 1.703774], [3.425166, -0.0, 2.856565], [10.90996, 1.527, 2.848759]]}}, {"material": "β-Al₀.₅In₀.₂₅Ga₁.₂₅O₃", "is_an_ordered_model_of_an_alloy": true, "strains_along_the_cell_vectors_in_the_plane_percent": [0.0, 0.0], "principal_strains_in_the_plane_percent": [-0.0, -0.0], "strain_along_the_growth_percent": -0.01, "mean_bonds_A": {"In–O": 2.135, "Al–O": 1.958, "Ga–O": 1.999, "Ga–O in tetrahedra": 1.847}, "electronic_permittivity_r2scan": 3.6, "share_of_exact_exchange": 0.278, "orbitals_of_the_edges_r2scan": {"valence": {"O 2p": 0.983, "Ga 3d": 0.009}, "conduction": {"O 2s": 0.294, "O 2p": 0.064, "In 5s": 0.136, "Al 3s": 0.077, "Ga 4s": 0.416, "Ga 4p": 0.008}}, "gap_eV": {"r²SCAN": 3.014, "HSE06": 4.116, "dielectric-dependent hybrid": 5.126, "that hybrid with spin–orbit coupling": 5.127}, "structure_before_relaxing_A": {"symbols": ["O", "O", "O", "O", "O", "O", "O", "O", "O", "O", "O", "O", "In", "Al", "Ga", "Al", "Ga", "Ga", "Ga", "Ga"], "cell": [[14.857613, 0.0, 0.0], [0.0, 3.054, 0.0], [3.433897, 0.0, 4.691582]], "positions": [[3.315523, 0.0, 1.018073], [10.744329, 1.527, 1.018073], [13.161564, 0.0, 1.032148], [5.732758, 1.527, 1.032148], [8.279359, 0.0, 1.243269], [15.708165, 1.527, 1.243269], [10.012151, 0.0, 3.448313], [2.583345, 1.527, 3.448313], [5.129946, 0.0, 3.659434], [12.558752, 1.527, 3.659434], [14.975987, 0.0, 3.673509], [7.547181, 1.527, 3.673509], [5.072192, 0.0, 0.028149], [12.500998, 1.527, 0.028149], [13.219318, 0.0, 4.663433], [5.790512, 1.527, 4.663433], [14.842478, 0.0, 1.806259], [7.413672, 1.527, 1.806259], [3.449032, 0.0, 2.885323], [10.877838, 1.527, 2.885323]]}, "structure_after_relaxing_A": {"symbols": ["O", "O", "O", "O", "O", "O", "O", "O", "O", "O", "O", "O", "In", "Al", "Ga", "Al", "Ga", "Ga", "Ga", "Ga"], "cell": [[14.857613, 0.0, 0.0], [0.0, 3.054, 0.0], [3.473208, 0.0, 4.69106]], "positions": [[3.131126, 0.0, 1.047343], [10.874902, 1.527, 0.965869], [13.163587, 0.0, 0.965325], [5.800075, 1.527, 1.178207], [8.384653, -0.0, 1.258287], [15.668472, 1.527, 1.222326], [10.211701, -0.0, 3.380832], [2.540069, 1.527, 3.489309], [5.026058, 0.0, 3.766872], [12.68661, 1.527, 3.665057], [15.06786, 0.0, 3.666198], [7.377194, 1.527, 3.649636], [5.048023, -0.0, -0.006166], [12.525536, 1.527, -0.015092], [13.348763, -0.0, 4.671065], [5.682063, 1.527, 4.692045], [14.818054, 0.0, 1.795612], [7.495318, 1.527, 1.793555], [3.390771, -0.0, 2.908948], [11.067375, 1.527, 2.815367]]}}], "superlattice": {"thicknesses_A": {"β-Al₀.₅In₀.₂₅Ga₁.₂₅O₃": 14.1, "β-Al₀.₇₅Ga₁.₂₅O₃": 13.7}, "atoms_held": [1, 4, 7, 10, 13, 16, 19, 22, 25, 28, 31, 34, 37, 40, 43, 46, 49, 52, 55, 58, 61, 64, 67, 70, 73, 76, 79, 82, 85, 88, 91, 94, 97, 100, 103, 106, 109, 112, 115, 118], "structure_before_relaxing_A": {"symbols": ["O", "O", "O", "O", "O", "O", "O", "O", "O", "O", "O", "O", "O", "O", "O", "O", "O", "O", "O", "O", "O", "O", "O", "O", "O", "O", "O", "O", "O", "O", "O", "O", "O", "O", "O", "O", "In", "In", "In", "Al", "Al", "Al", "Ga", "Ga", "Ga", "Al", "Al", "Al", "Ga", "Ga", "Ga", "Ga", "Ga", "Ga", "Ga", "Ga", "Ga", "Ga", "Ga", "Ga", "O", "O", "O", "O", "O", "O", "O", "O", "O", "O", "O", "O", "O", "O", "O", "O", "O", "O", "O", "O", "O", "O", "O", "O", "O", "O", "O", "O", "O", "O", "O", "O", "O", "O", "O", "O", "Al", "Al", "Al", "Al", "Al", "Al", "Al", "Al", "Al", "Ga", "Ga", "Ga", "Ga", "Ga", "Ga", "Ga", "Ga", "Ga", "Ga", "Ga", "Ga", "Ga", "Ga", "Ga"], "cell": [[14.857613, 0.0, 0.0], [0.0, 3.054, 0.0], [5.955799, 0.0, 27.753081]], "positions": [[3.131126, 0.0, 1.047343], [6.604334, 0.0, 5.738403], [10.077542, 0.0, 10.429463], [10.874902, 1.527, 0.965869], [14.34811, 1.527, 5.656929], [2.963705, 1.527, 10.347989], [13.163587, 0.0, 0.965325], [1.779182, 0.0, 5.656385], [5.25239, 0.0, 10.347445], [5.800075, 1.527, 1.178207], [9.273283, 1.527, 5.869267], [12.746491, 1.527, 10.560327], [8.384653, 0.0, 1.258287], [11.857861, 0.0, 5.949347], [15.331069, 0.0, 10.640407], [0.810859, 1.527, 1.222326], [4.284067, 1.527, 5.913386], [7.757275, 1.527, 10.604446], [10.211701, 0.0, 3.380832], [13.684909, 0.0, 8.071892], [17.158117, 0.0, 12.762952], [2.540069, 1.527, 3.489309], [6.013277, 1.527, 8.180369], [9.486485, 1.527, 12.871429], [5.026058, 0.0, 3.766872], [8.499266, 0.0, 8.457932], [11.972474, 0.0, 13.148992], [12.68661, 1.527, 3.665057], [16.159818, 1.527, 8.356117], [4.775413, 1.527, 13.047177], [15.06786, 0.0, 3.666198], [3.683455, 0.0, 8.357258], [7.156663, 0.0, 13.048318], [7.377194, 1.527, 3.649636], [10.850402, 1.527, 8.340696], [14.32361, 1.527, 13.031756], [11.003822, 0.0, 27.746915], [8.521231, 0.0, 4.684894], [11.994439, 0.0, 9.375954], [18.481335, 1.527, 27.737989], [1.141131, 1.527, 4.675968], [4.614339, 1.527, 9.367028], [13.348763, 0.0, 4.671065], [16.821971, 0.0, 9.362125], [5.437566, 0.0, 14.053185], [5.682063, 1.527, 4.692045], [9.155271, 1.527, 9.383105], [12.628479, 1.527, 14.074165], [14.818054, 0.0, 1.795612], [3.433649, 0.0, 6.486672], [6.906857, 0.0, 11.177732], [7.495318, 1.527, 1.793555], [10.968526, 1.527, 6.484615], [14.441734, 1.527, 11.175675], [3.390771, 0.0, 2.908948], [6.863979, 0.0, 7.600008], [10.337187, 0.0, 12.291068], [11.067375, 1.527, 2.815367], [14.540583, 1.527, 7.506427], [3.156178, 1.527, 12.197487], [13.817828, 0.0, 15.060004], [17.282424, 0.0, 19.619971], [5.889407, 0.0, 24.179938], [6.339091, 1.527, 15.048281], [9.803687, 1.527, 19.608248], [13.268283, 1.527, 24.168215], [8.698276, 0.0, 15.016206], [12.162872, 0.0, 19.576173], [15.627468, 0.0, 24.13614], [16.198755, 1.527, 15.011331], [4.805738, 1.527, 19.571298], [8.270334, 1.527, 24.131265], [3.915249, 0.0, 15.234334], [7.379845, 0.0, 19.794301], [10.844441, 0.0, 24.354268], [11.259768, 1.527, 15.270024], [14.724364, 1.527, 19.829991], [18.18896, 1.527, 24.389958], [5.578851, 0.0, 17.464847], [9.043447, 0.0, 22.024814], [12.508043, 0.0, 26.584781], [12.947437, 1.527, 17.467446], [16.412033, 1.527, 22.027413], [19.876629, 1.527, 26.58738], [15.54637, 0.0, 17.637974], [19.010966, 0.0, 22.197941], [7.617949, 0.0, 26.757908], [8.154945, 1.527, 17.685907], [11.619541, 1.527, 22.245874], [15.084137, 1.527, 26.805841], [10.513441, 0.0, 17.67125], [13.978037, 0.0, 22.231217], [17.442633, 0.0, 26.791184], [18.029992, 1.527, 17.646148], [6.636975, 1.527, 22.206115], [10.101571, 1.527, 26.766082], [15.512456, 0.0, 14.090445], [4.119439, 0.0, 18.650412], [7.584035, 0.0, 23.210379], [8.015827, 1.527, 14.091785], [11.480423, 1.527, 18.651752], [14.945019, 1.527, 23.211719], [8.833631, 0.0, 18.621491], [12.298227, 0.0, 23.181458], [15.762823, 0.0, 27.741425], [16.260146, 1.527, 18.614325], [19.724742, 1.527, 23.174292], [8.331725, 1.527, 27.734259], [10.364767, 0.0, 15.802839], [13.829363, 0.0, 20.362806], [17.293959, 0.0, 24.922773], [17.877236, 1.527, 15.776954], [6.484219, 1.527, 20.336921], [9.948815, 1.527, 24.896888], [13.84479, 0.0, 16.929745], [17.309386, 0.0, 21.489712], [5.916369, 0.0, 26.049679], [6.471971, 1.527, 16.921939], [9.936567, 1.527, 21.481906], [13.401163, 1.527, 26.041873]]}, "structure_after_relaxing_A": {"symbols": ["O", "O", "O", "O", "O", "O", "O", "O", "O", "O", "O", "O", "O", "O", "O", "O", "O", "O", "O", "O", "O", "O", "O", "O", "O", "O", "O", "O", "O", "O", "O", "O", "O", "O", "O", "O", "In", "In", "In", "Al", "Al", "Al", "Ga", "Ga", "Ga", "Al", "Al", "Al", "Ga", "Ga", "Ga", "Ga", "Ga", "Ga", "Ga", "Ga", "Ga", "Ga", "Ga", "Ga", "O", "O", "O", "O", "O", "O", "O", "O", "O", "O", "O", "O", "O", "O", "O", "O", "O", "O", "O", "O", "O", "O", "O", "O", "O", "O", "O", "O", "O", "O", "O", "O", "O", "O", "O", "O", "Al", "Al", "Al", "Al", "Al", "Al", "Al", "Al", "Al", "Ga", "Ga", "Ga", "Ga", "Ga", "Ga", "Ga", "Ga", "Ga", "Ga", "Ga", "Ga", "Ga", "Ga", "Ga"], "cell": [[14.857613, 0.0, 0.0], [0.0, 3.054, 0.0], [5.955799, 0.0, 27.753081]], "positions": [[3.188401, 0.0, 1.099626], [6.604334, 0.0, 5.738403], [10.089492, 0.0, 10.434824], [10.831254, 1.527, 0.987234], [14.34811, 1.527, 5.656929], [2.944013, 1.527, 10.397453], [13.125258, 0.0, 0.995782], [1.779182, 0.0, 5.656385], [5.263505, -0.0, 10.330617], [5.844219, 1.527, 1.182636], [9.273283, 1.527, 5.869267], [12.778329, 1.527, 10.585428], [8.452755, 0.0, 1.256854], [11.857861, 0.0, 5.949347], [15.321684, -0.0, 10.610168], [0.748339, 1.527, 1.265128], [4.284067, 1.527, 5.913386], [7.766764, 1.527, 10.610504], [10.227535, 0.0, 3.40683], [13.684909, 0.0, 8.071892], [16.920543, -0.0, 12.845893], [2.539943, 1.527, 3.496636], [6.013277, 1.527, 8.180369], [9.501764, 1.527, 12.876194], [5.045164, 0.0, 3.781863], [8.499266, 0.0, 8.457932], [12.052188, -0.0, 13.103011], [12.703442, 1.527, 3.659783], [16.159818, 1.527, 8.356117], [4.652419, 1.527, 13.023602], [15.069372, 0.0, 3.68849], [3.683455, 0.0, 8.357258], [7.107095, -0.0, 13.041173], [7.3937, 1.527, 3.641534], [10.850402, 1.527, 8.340696], [14.49744, 1.527, 13.087], [11.036165, 0.0, 27.75293], [8.521231, 0.0, 4.684894], [12.012273, 0.0, 9.398793], [18.441356, 1.527, 27.782216], [1.141131, 1.527, 4.675968], [4.612898, 1.527, 9.393671], [13.348874, 0.0, 4.69198], [16.821971, 0.0, 9.362125], [5.360431, -0.0, 14.016153], [5.696802, 1.527, 4.706436], [9.155271, 1.527, 9.383105], [12.754926, 1.527, 14.002645], [14.76811, 0.0, 1.843022], [3.433649, 0.0, 6.486672], [6.905712, -0.0, 11.165639], [7.54361, 1.527, 1.783803], [10.968526, 1.527, 6.484615], [14.482085, 1.527, 11.218293], [3.409498, 0.0, 2.957554], [6.863979, 0.0, 7.600008], [10.366241, 0.0, 12.297709], [11.07113, 1.527, 2.8343], [14.540583, 1.527, 7.506427], [2.963344, 1.527, 12.27972], [13.748495, -0.0, 15.009892], [17.282424, 0.0, 19.619971], [5.874398, -0.0, 24.175427], [6.384349, 1.527, 15.033938], [9.803687, 1.527, 19.608248], [13.28188, 1.527, 24.126243], [8.73764, -0.0, 14.988428], [12.162872, 0.0, 19.576173], [15.613842, 0.0, 24.154749], [16.148748, 1.527, 14.989445], [4.805738, 1.527, 19.571298], [8.239579, 1.527, 24.10776], [3.843392, -0.0, 15.235134], [7.379845, 0.0, 19.794301], [10.85126, 0.0, 24.375306], [11.322696, 1.527, 15.233314], [14.724364, 1.527, 19.829991], [18.177138, 1.527, 24.384437], [5.570721, -0.0, 17.449858], [9.043447, 0.0, 22.024814], [12.742326, 0.0, 26.508887], [12.951049, 1.527, 17.465712], [16.412033, 1.527, 22.027413], [19.85521, 1.527, 26.584824], [15.531299, -0.0, 17.618712], [19.010966, 0.0, 22.197941], [7.53613, 0.0, 26.803869], [8.146419, 1.527, 17.687527], [11.619541, 1.527, 22.245874], [15.198211, 1.527, 26.840931], [10.516421, -0.0, 17.651029], [13.978037, 0.0, 22.231217], [17.491695, 0.0, 26.803008], [18.015396, 1.527, 17.646669], [6.636975, 1.527, 22.206115], [9.912917, 1.527, 26.7011], [15.456657, -0.0, 14.073817], [4.119439, 0.0, 18.650412], [7.563104, -0.0, 23.189323], [8.054847, 1.527, 14.051589], [11.480423, 1.527, 18.651752], [14.944143, 1.527, 23.182788], [8.833207, -0.0, 18.60281], [12.298227, 0.0, 23.181458], [15.840817, 0.0, 27.784199], [16.247667, 1.527, 18.600353], [19.724742, 1.527, 23.174292], [8.197887, 1.527, 27.806101], [10.41319, -0.0, 15.761646], [13.829363, 0.0, 20.362806], [17.292668, 0.0, 24.93786], [17.81916, 1.527, 15.777825], [6.484219, 1.527, 20.336921], [9.910312, 1.527, 24.844127], [13.826356, -0.0, 16.884167], [17.309386, 0.0, 21.489712], [5.880055, -0.0, 26.044742], [6.470711, 1.527, 16.906938], [9.936567, 1.527, 21.481906], [13.592178, 1.527, 25.962819]]}}, "run_times": ["r²SCAN relaxation of a strained layer in the DFT code, 2 runs (20 atoms): 22 to 45 s each on 16 vCPUs (AMD EPYC).", "r²SCAN bands and permittivity of a strained layer in the DFT code, 2 runs (20 atoms): 126 to 155 s each on 16 vCPUs (AMD EPYC).", "r²SCAN, HSE06, dielectric-dependent hybrid and spin–orbit levels of a strained layer in the DFT code, 2 runs (20 atoms): 46 to 79 s each on 16 vCPUs (AMD EPYC).", "r²SCAN relaxation of the superlattice (120 atoms): 240 s on 16 vCPUs (AMD EPYC)."]}